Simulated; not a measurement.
{"material": "amorphous C₆₅B₁₈N₁₇ at 2.546 g/cm³", "nominal_atomic_percent": {"B": 18.0, "C": 65.0, "N": 17.0}, "how_its_cells_were_made": "Learned potentials (NEPs) cooled 6 melts of about 101 atoms (starting temperature 4300 to 5000 K) at 11 to 40 K/ps, at the stated density. Of several coolings of each, the amorphous one of lowest energy was annealed by the learned potential PET-MAD. The amorphous ones were 3 from NEP89. VASP, in r²SCAN+rVV10 without spin, then relaxed each glass's atoms at 0 K. Springs hindered gas molecules from forming while it was hot. The density is an input. So fast a quench leaves far more dangling bonds than a real film has, and the composition may really crystallise or unmix.", "cell": "Number 3 of 3. One cell's values scatter about the glass's.", "atoms_in_the_cell": {"B": 17, "C": 64, "N": 17}, "structure": {"method": "A learned potential's quench, last relaxed in r²SCAN+rVV10 by our DFT code.", "cubic_cell_side_angstrom": 9.191, "positions_angstrom": {"B": [[1.16, 9.16, 1.97], [6.9, 0.79, 7.27], [1.9, 3.52, 4.2], [8.45, 8.99, 0.22], [7.99, 7.05, 2.19], [5.13, 0.31, 2.64], [5.61, 0.27, 0.3], [5.93, 7.45, 1.69], [5.12, 5.02, 0.6], [5.95, 2.69, 8.58], [2.6, 0.3, 5.5], [4.36, 1.95, 1.06], [5.24, 2.55, 6.34], [0.47, 5.28, 3.25], [3.28, 1.87, 3.27], [0.17, 6.59, 0.93], [3.95, 9.18, 7.63]], "C": [[8.38, 1.74, 3.01], [4.83, 5.11, 5.95], [0.11, 5.49, 7.28], [5.54, 5.01, 4.65], [6.85, 4.67, 4.61], [3.14, 2.06, 0.13], [7.07, 3.62, 0.94], [1.92, 7.74, 0.18], [2.47, 7.22, 2.42], [0.89, 6.47, 7.8], [8.21, 2.45, 5.2], [3.61, 6.93, 4.34], [2.29, 5.12, 0.1], [9.08, 0.85, 3.84], [1.46, 1.18, 6.74], [4.13, 7.48, 5.79], [2.08, 3.48, 1.75], [8.62, 2.08, 8.58], [6.56, 3.99, 2.23], [2.38, 3.52, 7.45], [8.07, 2.67, 0.71], [3.79, 5.08, 8.68], [2.41, 4.78, 1.52], [2.63, 7.74, 3.71], [8.34, 5.88, 6.28], [0.91, 7.76, 7.37], [5.62, 0.59, 5.13], [5.31, 4.56, 2.17], [2.0, 2.54, 6.5], [8.1, 3.41, 6.23], [7.15, 8.03, 5.33], [0.27, 0.77, 1.04], [7.89, 2.75, 3.85], [4.88, 7.62, 4.54], [5.36, 8.91, 4.02], [2.82, 5.86, 2.4], [6.66, 0.06, 5.92], [1.94, 8.76, 4.27], [4.62, 3.93, 6.59], [3.36, 1.63, 4.8], [4.78, 4.95, 3.44], [0.23, 4.24, 7.94], [8.66, 3.19, 7.53], [0.08, 8.27, 6.39], [1.53, 8.55, 8.35], [3.61, 5.67, 3.54], [8.86, 1.22, 5.16], [4.91, 7.24, 8.74], [0.32, 0.47, 6.16], [0.82, 1.63, 9.13], [4.18, 6.3, 7.95], [1.45, 6.37, 9.13], [1.8, 2.75, 0.41], [1.67, 0.8, 8.15], [3.63, 4.05, 7.62], [4.34, 6.3, 6.58], [5.09, 8.58, 8.42], [1.57, 3.94, 8.63], [0.92, 0.04, 3.43], [8.25, 7.34, 5.92], [6.33, 7.71, 4.13], [8.56, 1.78, 1.67], [7.2, 3.86, 3.49], [7.73, 4.71, 5.77]], "N": [[4.81, 1.66, 5.32], [6.75, 7.1, 2.89], [6.22, 4.06, 9.12], [9.1, 6.12, 2.3], [4.24, 1.4, 2.36], [1.0, 4.59, 4.21], [6.18, 2.07, 7.29], [5.77, 8.86, 1.57], [7.93, 0.68, 8.35], [5.43, 6.59, 0.65], [8.3, 7.59, 0.79], [2.56, 2.76, 5.26], [3.49, 8.66, 6.38], [2.04, 8.13, 1.49], [3.08, 1.09, 8.4], [2.29, 2.85, 2.96], [5.54, 1.72, 0.34]]}}, "density": {"method": "It's an input.", "g_per_cm3": 2.55}, "pressure": {"method": "The static pressure at that density, in r²SCAN+rVV10 by our DFT code.", "known_error": "It was within 1.5 GPa of VASP's in 19 films. It depends on the quench, and isn't a prediction of a deposited film's stress.", "gpa": 8.8}, "thermal_conductivity": {"method": "Calculated by the harmonic theory of Allen and Feldman, in r²SCAN+rVV10 without spin, by our plane-wave PAW DFT code. That relaxed the cell's atoms again at its volume, to 0.003 eV/Å, and found its force constants by perturbation theory, at 500 eV and the k-point (¼, ¼, ¼). They were interpolated to 4×4×4 wavevectors. The long-ranged forces of the Born charges are left out in this cell, where the filled and empty levels at that k-point, which may be a defect's, lie within 0.5 eV, and the levels there are smeared by 0.05 eV. A mode's diffusivity sums its couplings to the others by the heat flux, and we gave that sum's delta function a Gaussian's standard deviation of 2.7 meV, which is four spacings of the lower half of the modes. The modes have Bose–Einstein statistics, and the structure is frozen at every temperature. Anharmonicity, the long free paths of sound waves, any electrons' heat and a film's interfaces are left out.", "known_error": "It failed its check, and can read far too low. For 17 films of silicon nitride, silicon and carbon at room temperature, it gave a median 0.7 of the measured value, and 0.4 to 1.0 for eight in ten. It told them apart no better than one constant does. Hydrogenated silicon came out at a third of the measured value, and a bulk diamond-like carbon at under a tenth. Three carbon films read 0.8 to 1.5 at room temperature, and 0.4 to 0.9 at 100 K.", "cautions": ["Some of these results are doubtful; see the notes after them."], "at_300_k_w_per_m_k": 1.82, "along_x_y_and_z_at_300_k_w_per_m_k": [1.27, 1.95, 2.24], "by_temperature_w_per_m_k": {"100 K": 0.438, "150 K": 0.807, "200 K": 1.18, "250 K": 1.52, "300 K": 1.82, "400 K": 2.27, "500 K": 2.58, "600 K": 2.8}, "notes_on_the_results": {"cautions": ["In this cell, halving or doubling the Gaussian changes the value at 100 K by 20%."]}}, "notes_on_the_results": {"remarks": ["3 of the 6 melts ended with crystallites or stacked layers, and are left out."]}, "run_times": ["r²SCAN+rVV10 relaxation, perturbation theory and Allen–Feldman sums in our DFT code (98 atoms): 295 s on 16 vCPUs (AMD EPYC)."]}